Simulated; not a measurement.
{"formula": "La2Pt6Al", "space_group": "P-3m1", "property": "relaxed structure and formation energy", "method": {"name": "r²SCAN", "program": "our DFT code", "known_error": "On alloys and other crystals with few anions or none in our tests, it missed measured formation enthalpies by 0.05 eV per atom and volumes by 1.5% on average. Its competing phases and elements may have used any of our builds. Put on one zero, their energies agreed within 0.13 meV per atom in nine of ten, but about one magnetic run in fifty ended in another state."}, "notes": ["A learned potential took the relaxation's first steps, and DFT finished it. No distortion of lower symmetry was looked for, except any that an order of spins or orbitals brings, so the crystal may be unstable against one.", "The values with spin–orbit coupling rest on a further run, with no atom moved. All the others leave it out. In our tests on six compounds, our DFT code and VASP differed by 0.01 eV per atom on average in the coupling's effect on the formation energy.", "The hull is built from a list of measured and predicted phases of these elements, in the same method. Most of those were relaxed by a learned potential and then loosely by DFT, which in a few left the potential's cell as it was.", "In our tests the cohesive energies of 22 transition metals missed by 0.4 eV per atom on average, and a compound carries its elements' errors in proportion.", "The states at the Fermi level are averaged over about 0.1 eV.", "The formation energy is relative to double hcp La, fcc Pt and fcc Al.", "Our list of phases has no other structure of this formula, so none was compared."], "values": {"formation_energy_eV_per_atom": -1.11, "energy_above_hull_meV_per_atom": 15, "cohesive_energy_eV_per_atom": 6.17, "band_gap_eV": 0.0, "states_at_fermi_level_per_eV_per_atom": 0.27, "unenhanced_sommerfeld_coefficient_mJ_per_K2_per_mol_of_atoms": 0.64, "density_g_per_cm3": 14.32, "volume_Å3_per_atom": 19.01, "magnetic_order": "none", "formation_energy_with_spin_orbit_eV_per_atom": -1.063, "band_gap_with_spin_orbit_eV": 0.0, "states_at_fermi_level_with_spin_orbit_per_eV_per_atom": 0.29, "dimensions_of_bonding": 3, "is_polar": false, "nearest_neighbours_Å": {"Pt–Al": 2.51, "La–Pt": 2.99}, "neighbours": {"La": "12 Pt (6 at 2.99, 3 at 3.28 and 3 at 3.55 Å), 3 Al at 3.45 Å and 3 La at 3.86 Å", "Pt": "1 Al at 2.51 Å, 6 Pt (2 at 2.79, 2 at 2.86 and 2 at 2.94 Å) and 4 La (2 at 2.99, 1 at 3.28 and 1 at 3.55 Å)", "Al": "6 Pt at 2.51 Å and 6 La at 3.45 Å [distorted icosahedron]"}, "lowest_mixture_of_other_formulas": [{"formula": "La7Pt16", "space_group": "I-42m", "share_of_atoms": 0.511, "formation_energy_eV_per_atom": -1.148, "structure_is_by_analogy": true}, {"formula": "LaPt4Al", "space_group": "Cmmm", "share_of_atoms": 0.267, "formation_energy_eV_per_atom": -1.096, "structure_is_by_analogy": true}, {"formula": "LaPt6Al3", "space_group": "R-3c", "share_of_atoms": 0.222, "formation_energy_eV_per_atom": -1.11, "structure_is_by_analogy": true}], "energy_above_that_mixture_meV_per_atom": 15}, "structure": {"cell": {"a": 5.727, "c": 6.023}, "sites": [["La", "2d", "1/3", "2/3", 0.166], ["Pt", "6i", 0.1709, 0.8291, 0.6916], ["Al", "1a", 0, 0, 0]], "relaxed_in": "r²SCAN", "before_relaxation": {"source": "a calculated one from the Alexandria database", "space_group": "P-3m1", "cell": {"a": 5.749, "c": 6.065}, "sites": [["La", "2d", "1/3", "2/3", 0.1648], ["Pt", "6i", 0.1711, 0.8289, 0.6916], ["Al", "1a", 0, 0, 0]]}}, "notes_on_the_results": {"notes": ["No lower state came from starting with parallel spins."]}, "run_times": {"relaxation_and_ground_state": ["The learned potential PET-MAD, first guess at the structure, which DFT may not use (9 atoms): 19 s on 4 vCPUs (Intel Xeon).", "Our DFT code, r²SCAN single point, 5 runs (9 atoms): from 10 s (4×4×4 k-mesh, spin-polarised) to 20 s (600 k-points) on 4 vCPUs (AMD EPYC), summing to 68 s.", "Our DFT code, r²SCAN relaxation (9 atoms, 336 k-points, 6 steps): 11 s on 16 vCPUs (AMD EPYC).", "Our DFT code, r²SCAN single point with band energies (9 atoms, 336 k-points, bands at 189 k-points): 11 s on 16 vCPUs (AMD EPYC).", "Our DFT code, r²SCAN single point with density of states (9 atoms, 5×5×5 k-mesh, 10×10×10 k-mesh for the density of states): 17 s on 4 vCPUs (AMD EPYC).", "Our DFT code, r²SCAN+SOC single point with density of states (9 atoms, 5×5×5 k-mesh, 10×10×10 k-mesh for the density of states): 20 s on 16 vCPUs (AMD EPYC).", "Together these used 18 vCPU-minutes."]}}